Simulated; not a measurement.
{"title": "Diffusion of Ir through Ni₃Si, by Ni vacancies", "series": ["Guests in Ni₃Si, on the Ni site", "Ir in silicides, on a metal's site"], "method": "Plane-wave PAW DFT in our DFT code, in a neutral periodic cell of the ideal crystal, of fixed size, at 0 K, with no zero-point energy or spin–orbit coupling. The learned potential PET-MAD-S 1.6 proposed starting structures, and gives none of the values. r²SCAN relaxed them with quicker settings: a 2×2×2 k-mesh, a smearing of 0.2 eV, coarser grids, larger cores for a host's late metals, and plane waves that fade out around 390 eV. r²SCAN's energies are single points at those structures, on a 7×7×7 mesh (interpolated from a coarser one) with that cutoff at 570 eV and a search for lower electronic and magnetic states, and are extrapolated from a smearing of 0.1 eV to none. PBEsol, RPBE and optB86b-vdW gave single points on the coarse mesh, with spin only where r²SCAN has moments and with those structures stretched to each one's own lattice, and take r²SCAN's correction for the mesh.", "search": "The potential found 10 forms and tried 69 paths between them. r²SCAN then made 9 relaxations, screened the saddles that could matter by single points, and made 3 climbing-image elastic bands, from bent starts. No saddle's vibrations were calculated. The search allows one vacancy, within 4.5 Å of the guest, and at most one host atom on a wrong site, so it leaves out clusters of vacancies. This is diffusion through the perfect lattice, while in a real film grain boundaries are often much faster.", "definitions": "The migration barrier is the highest saddle of the lowest path found on which the guest can travel without end, over the defect's lowest form. The pair has to travel as a whole, so the vacancy must also get round the guest, or leave it and come back. A binding energy is positive where the two attract. The activation energies are the highest saddle over the lone guest on its site, with and without the cost of making the vacancy, and hold at low temperature while few guests are paired. But where a vacancy costs less than the binding energy, most guests on these sites are paired in equilibrium, so the one with equilibrium vacancies counts from the pair, and equals the migration barrier. Clusters aren't allowed for. A guest that prefers another sort of site has to pay that difference too. A removed host atom goes to a reservoir at either of two limits. Each is where the host meets that pure element (face-centred cubic Ni; diamond-cubic Si) or, if that comes first, where the other element's vacancies cost nothing. Each method has its own limits, which are named as in r²SCAN. These are outer bounds, which ignore antisites, the host's other compounds and any that the guest would form. A relaxation volume is by how much the defect would swell a free crystal, and directions are on the conventional cell's three axes.", "known_errors": "Against measurements, the main method's activation energies with equilibrium vacancies, taken at a pure element's chemical potential or midway between the two and not at these records' narrower limits, were 51% off on average (2.25 eV, and at worst 101% too high, for Mo in MoSi₂) for 10 cases in TiC, ZrC, NbC, NiAl, MoSi₂, TiSi₂, CoSi₂ and TiN, and 9 were too high. That misses our mark for the values. The other functionals erred alike. The cell's size and the search's limits explain a part. The rest, which wasn't tested, is probably that real samples are off stoichiometry, and diffuse by clusters of defects or along boundaries. So diffusion in a real film may be many decades faster. The barrier wasn't checked apart from the other terms. In tests, a final mesh 1.6 times as dense moved 9 barriers by 0.01 eV on average (0.4% of their size, and 0.03 eV at most), and 21 vacancies' formation energies by 0.03 eV on average (1.4% of their size, and 0.13 eV at most). Cells of twice the size moved 14 barriers by 0.09 eV on average (3.0% of their size, and 0.39 eV at most), and 12 vacancies' formation energies by 0.07 eV on average (2.3% of their size, and 0.29 eV at most). VASP in our DFT code's place moved 7 barriers by 0.01 eV on average (0.3% of their size, and 0.02 eV at most), and 4 vacancies' formation energies by 0.01 eV on average (0.3% of their size, and 0.02 eV at most). The search can miss a lower path or form. Of 53 routes that a test searched again, twice as hard and with other potentials, 4 ended with a saddle or a resting form over 0.1 eV lower, and 2 with one that much higher, by up to 23% of the barrier. Binding energies are less sure in proportion. The denser mesh moved 7 of them by 0.03 eV on average (9% of their size, and 0.06 eV at most), and the larger cells moved 10 by 0.04 eV (10%, and 0.14 eV at most).", "host": {"name": "Ni₃Si", "structure": "Cu₃Au type", "space_group": "Pm-3m (221)", "r²SCAN lattice constants, Å": [3.464, 3.464, 3.464], "r²SCAN bulk modulus, GPa": 240, "supercell": "108 sites, at least 10.39 Å from their images", "formation energy, eV per atom": {"r²SCAN": -0.43, "PBEsol": -0.53, "RPBE": -0.43, "optB86b-vdW": -0.45}, "r²SCAN mean Bader charges, e": {"Ni": -0.16, "Si": 0.47}, "r²SCAN chemical potentials, in eV from the pure elements'": {"Ni-rich": {"Ni": 0.0, "Si": -1.74}, "Si-rich": {"Ni": -0.58, "Si": 0.0}}}, "values": {"migration barrier, eV": {"r²SCAN": 1.45, "PBEsol": 1.37, "RPBE": 1.23, "optB86b-vdW": 1.22}, "vacancy's formation energy, eV": {"against pure Ni": {"r²SCAN": 1.57, "PBEsol": 1.7, "RPBE": 1.43, "optB86b-vdW": 1.56}, "Ni-rich": {"r²SCAN": 1.57, "PBEsol": 1.7, "RPBE": 1.43, "optB86b-vdW": 1.56}, "Si-rich": {"r²SCAN": 0.99, "PBEsol": 1.0, "RPBE": 0.86, "optB86b-vdW": 0.96}}, "activation energy with equilibrium vacancies, eV": {"Ni-rich": {"r²SCAN": 2.84, "PBEsol": 2.91, "RPBE": 2.49, "optB86b-vdW": 2.62}, "Si-rich": {"r²SCAN": 2.26, "PBEsol": 2.2, "RPBE": 1.92, "optB86b-vdW": 2.02}}, "binding energy of the lowest pair, eV": {"r²SCAN": 0.18, "PBEsol": 0.16, "RPBE": 0.17, "optB86b-vdW": 0.16}, "activation energy at a fixed concentration of vacancies, eV": {"r²SCAN": 1.27, "PBEsol": 1.21, "RPBE": 1.06, "optB86b-vdW": 1.06}, "r²SCAN binding energy of a pair 4.24 Å apart, partly with the quicker settings, eV": 0.02, "the path's highest hop that moves the guest": {"in which": "the guest moves 2.21 Å", "its top over the lowest pair, eV": {"r²SCAN": 1.45, "PBEsol": 1.37, "RPBE": 1.23, "optB86b-vdW": 1.22}}, "directions": "That barrier is for travel in all three dimensions.", "agreement": "r²SCAN, PBEsol, RPBE and optB86b-vdW put the migration barrier from 1.22 to 1.45 eV, a spread of 16% of r²SCAN's value."}, "rates": {"about": "Each is log₁₀ of a rate in s⁻¹, as ν exp(−E/kT) with that functional's energy. ν is 2.7 THz, the frequency in a sine-shaped well of the limiting hop's r²SCAN height, length and mass. That leaves out the entropy and the number of equivalent hops, which can add two or more decades, and an error of 0.1 eV is 0.75 decades at 400 °C.", "one pair's passages over the highest saddle": {"100 °C": {"r²SCAN": -7.2, "PBEsol": -6.0, "RPBE": -4.2, "optB86b-vdW": -4.1}, "400 °C": {"r²SCAN": 1.6, "PBEsol": 2.2, "RPBE": 3.2, "optB86b-vdW": 3.3}, "800 °C": {"r²SCAN": 5.6, "PBEsol": 6.0, "RPBE": 6.7, "optB86b-vdW": 6.7}}}, "the lowest form, in r²SCAN": {"form": "The guest is on a site of Ni, 0.04 Å from its centre. Empty site: Ni (3.4 Å from the guest).", "guest's nearest atoms' distances, Å": {"Si": [2.48, 2.48, 2.48, 2.48], "Ni": [2.52, 2.52, 2.52, 2.52, 2.54, 2.54, 2.54, 2.54]}, "guest's Bader charge, e": -1.2, "guest's Bader volume, Å³": 16.8, "guest's moment, μB": 0.04, "relaxation volume, Å³": 2.2, "atoms around the guest (x y z from it, Å)": "Si -1.75 -1.75 -0.04; Si -1.75 1.75 -0.04; Si 1.75 -1.75 -0.04; Si 1.75 1.75 -0.04; Ni -1.73 0.00 1.82; Ni 1.73 0.00 1.82; Ni 0.00 -1.73 1.83; Ni 0.00 1.73 1.82; Ni 0.00 1.75 -1.84; Ni 0.00 -1.74 -1.84; Ni -1.74 0.00 -1.84; Ni 1.75 0.00 -1.84; Ni 0.00 -3.44 -0.04; Ni 0.00 3.44 -0.04; Ni -3.44 0.00 -0.04; Ni 3.44 0.00 -0.04"}, "the highest saddle, in r²SCAN": {"on a hop in which": "the guest moves 2.21 Å", "guest's nearest atoms' distances, Å": {"Si": [2.29, 2.29], "Ni": [2.45, 2.45, 2.62, 2.62, 2.73, 2.73]}, "guest's Bader charge, e": -1.15, "guest's Bader volume, Å³": 19.2, "guest's moment, μB": 0.0, "relaxation volume, Å³": 2.9, "atoms around the guest (x y z from it, Å)": "Si -1.96 -0.83 -0.83; Si 1.97 -0.83 -0.83; Ni -1.90 1.09 1.10; Ni 1.90 1.09 1.10; Ni 0.00 -0.79 -2.49; Ni 0.00 -2.50 -0.79; Ni 0.00 2.60 0.86; Ni 0.00 0.86 2.60; Ni -1.67 -2.35 0.97; Ni -1.67 0.97 -2.35; Ni 1.67 -2.35 0.97; Ni 1.67 0.97 -2.35; Si -1.77 -0.73 2.72; Si -1.77 2.72 -0.73; Si 1.77 -0.73 2.72; Si 1.77 2.72 -0.73"}, "path": {"about": "Energies here are r²SCAN's with the quicker settings, over form A, which is the lowest with the final ones. These hops can be repeated without end, and each round advances the guest by 2.45 Å along [0 1 -1] on average.", "forms": {"A": {"energy, eV": 0.0, "form": "The guest is on a site of Ni, 0.04 Å from its centre. Empty site: Ni (3.4 Å from the guest)."}, "B": {"energy, eV": 0.08, "form": "The guest is on a site of Ni, 0.13 Å from its centre. Empty site: Ni (2.3 Å from the guest)."}, "C": {"energy, eV": 0.13, "form": "The guest is on a site of Ni, 0.02 Å from its centre. Empty site: Ni (3.4 Å from the guest)."}}, "hops": [{"from": "A", "to": "B", "in which": "an atom of Ni moves 2.29 Å", "top, eV": 0.96}, {"from": "B", "to": "C", "in which": "an atom of Ni moves 2.38 Å", "top, eV": 1.26}, {"from": "C", "to": "B", "in which": "an atom of Ni moves 2.38 Å", "top, eV": 1.26}, {"from": "B", "to": "B", "in which": "the guest moves 2.21 Å", "top, eV": 1.45}, {"from": "B", "to": "A", "in which": "an atom of Ni moves 2.29 Å", "top, eV": 0.96}]}, "run_times": ["r²SCAN relaxation of the perfect supercell, in our DFT code (108 atoms): 38 s on 16 vCPUs (AMD EPYC).", "r²SCAN single points at the full cutoff, on the fine mesh with a search for lower electronic states, and on the coarse mesh, in our DFT code, 7 runs (107 to 108 atoms): 49 to 122 s each on one H100.", "single points in PBEsol, RPBE, optB86b-vdW, in our DFT code, 4 runs (107 to 108 atoms): 25 to 69 s each on one H100.", "relaxations of a reference crystal or molecule in each functional, in our DFT code, 8 runs (1 to 8 atoms): 8 to 31 s each on 8 vCPUs (AMD EPYC, AMD EPYC 9755).", "a search for forms and paths with the learned potential PET-MAD-S 1.6, which only proposes structures (107 atoms): 1,959 s on 8 vCPUs (AMD EPYC).", "a stretch of the search for the lowest path, which is many r²SCAN relaxations and elastic bands, in our DFT code (107 atoms): 129 s on one H100.", "a search for single sites' forms with the learned potential PET-MAD-S 1.6, which only proposes structures, 2 runs (107 to 108 atoms): 142 to 270 s each on 4 vCPUs (Intel Xeon).", "r²SCAN relaxations of one site, in our DFT code, 2 runs (107 to 108 atoms): 102 to 318 s each on 8 vCPUs (AMD EPYC, AMD EPYC 9755)."]}